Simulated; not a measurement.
{"formula": "Y3MgAl2", "space_group": "P-3m1", "property": "relaxed structure and formation energy", "method": {"name": "r²SCAN", "program": "dft", "known_error": "On alloys and other crystals with few anions or none in our tests, it missed measured formation enthalpies by 0.05 eV per atom and volumes by 1.5% on average. Its competing phases and elements may have used any of our builds. Put on one zero, their energies agreed within 0.13 meV per atom in nine of ten, but about one magnetic run in fifty ended in another state."}, "notes": ["A learned potential took the relaxation's first steps, and DFT finished it. No distortion of lower symmetry was looked for, except any that an order of spins or orbitals brings, so the crystal may be unstable against one.", "The hull is built from a list of measured and predicted phases of these elements, in the same method. Most of those were relaxed by a learned potential and then loosely by DFT, which in a few left the potential's cell as it was.", "In our tests the cohesive energies of 22 transition metals missed by 0.4 eV per atom on average, and a compound carries its elements' errors in proportion.", "The states at the Fermi level are averaged over about 0.1 eV.", "A label such as Y1 counts that element's sites, in the structure's order.", "The formation energy is relative to hcp Y (ferromagnetic in r²SCAN, unlike the real metal; the moments lower that metal by about 40 meV per Y atom), hcp Mg and fcc Al.", "Our list of phases has no other structure of this formula, so none was compared."], "values": {"formation_energy_eV_per_atom": -0.364, "energy_above_hull_meV_per_atom": 9, "cohesive_energy_eV_per_atom": 3.91, "band_gap_eV": 0.0, "states_at_fermi_level_per_eV_per_atom": 0.49, "unenhanced_sommerfeld_coefficient_mJ_per_K2_per_mol_of_atoms": 1.16, "density_g_per_cm3": 3.9, "volume_Å3_per_atom": 24.45, "magnetic_order": "none", "dimensions_of_bonding": 3, "is_polar": false, "nearest_neighbours_Å": {"Y–Al": 3.09, "Y–Mg": 3.18}, "neighbours": {"Y1": "5 Al (1 at 3.09, 3 at 3.11 and 1 at 3.25 Å), 3 Mg at 3.18 Å and 6 Y (3 at 3.65 and 3 at 3.71 Å)", "Y2": "7 Al (3 at 3.14, 1 at 3.19 and 3 at 3.23 Å), 1 Mg at 3.20 Å and 6 Y (3 at 3.58 and 3 at 3.65 Å)", "Y3": "4 Al (1 at 3.09 and 3 at 3.16 Å), 4 Mg (3 at 3.18 and 1 at 3.20 Å) and 6 Y (3 at 3.65 and 3 at 3.71 Å)", "Mg": "8 Y (6 at 3.18 and 2 at 3.20 Å)", "Al1": "8 Y (2 at 3.09 and 6 at 3.14 Å) [cube]", "Al2 and Al3": "8 Y at 3.09 to 3.25 Å"}, "shortest_distances_of_other_pairs_Å": {"Mg–Al": 3.58, "Al–Al": 3.71}, "lowest_mixture_of_other_formulas": [{"formula": "Y2MgAl", "space_group": "Fm-3m", "share_of_atoms": 0.667, "formation_energy_eV_per_atom": -0.319, "structure_is_from": "the Materials Project"}, {"formula": "YAl", "space_group": "Pbcm", "share_of_atoms": 0.333, "formation_energy_eV_per_atom": -0.479, "structure_is_by_analogy": true}], "energy_above_that_mixture_meV_per_atom": 9}, "structure": {"cell": {"a": 5.17, "c": 12.679}, "sites": [["Y", "2c", 0, 0, 0.244], ["Y", "2d", "1/3", "2/3", 0.0777], ["Y", "2d", "1/3", "2/3", 0.5826], ["Mg", "2d", "1/3", "2/3", 0.3304], ["Al", "1a", 0, 0, 0], ["Al", "1b", 0, 0, 0.5], ["Al", "2d", "1/3", "2/3", 0.8259]], "relaxed_in": "r²SCAN", "before_relaxation": {"source": "a calculated one from the Alexandria database", "space_group": "P-3m1", "cell": {"a": 5.175, "c": 12.66}, "sites": [["Y", "2c", 0, 0, 0.2442], ["Y", "2d", "1/3", "2/3", 0.0781], ["Y", "2d", "1/3", "2/3", 0.5826], ["Mg", "2d", "1/3", "2/3", 0.3305], ["Al", "1a", 0, 0, 0], ["Al", "1b", 0, 0, 0.5], ["Al", "2d", "1/3", "2/3", 0.8263]]}}, "notes_on_the_results": {"notes": ["The relaxed crystal is itself among the listed phases, one from Alexandria.", "No lower state came from starting with parallel or opposed spins."]}, "run_times": {"relaxation_and_ground_state": ["The learned potential PET-MAD, first guess at the structure, which DFT may not use (12 atoms): 13 s on 4 vCPUs (AMD EPYC).", "r²SCAN single point, 12 runs (12 atoms): from 5 s (144 k-points, light settings) to 29 s (144 k-points, spin-polarised, light settings) on 4 vCPUs (Intel Xeon), summing to 3.6 min.", "r²SCAN relaxation (12 atoms, 144 k-points, 5 steps): 22 s on 4 vCPUs (Intel Xeon).", "r²SCAN single point with band energies (12 atoms, 192 k-points, bands at 110 k-points): 37 s on 4 vCPUs (Intel Xeon Platinum 8488C).", "Together these used 19 vCPU-minutes."]}}